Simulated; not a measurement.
{"formula": "Na2HgO2", "space_group": "I4/mmm", "property": "point defect", "of": {"defect": "C on O's site"}, "method": {"name": "HSE06 supercell at one k-point, with the atoms held where r²SCAN left them after a search in PBEsol, and corrected for its size", "program": "VASP 6.6.1, with our DFT code for the band gap and the permittivities, and pydefect 0.10.1 for the correction"}, "notes": ["Charges from +2 to −2 were calculated, in a supercell of 60 atoms whose images lie 9.8 Å apart. There, at one mean-value k-point, away from Γ, VASP relaxed 20 defect structures with PBEsol, and then, with r²SCAN, the best at each charge that the defect held. A relaxation stops, often at its first step in the second functional, once it is predicted to gain under 4 meV more in the first or 8 meV in the second, and that gain is counted. One that runs out of steps may have up to 50 meV left. The size correction (after Kumagai and Oba) uses a static permittivity of 5.8 to 7.3 by axis.", "Only the nearest neighbours are listed, so longer bonds may be left out.", "The remaining notes are on the crystal's structure and ground state.", "The gap in r²SCAN is typically 20 to 30% too narrow, by our tests."], "caution": "Some of these results are doubtful; see the notes after them.", "structure": {"cell": {"a": 3.388, "c": 13.296}, "sites": [["Na", "4e", 0, 0, 0.3229], ["Hg", "2a", 0, 0, 0], ["O", "4e", 0, 0, 0.1487]], "relaxed_in": "r²SCAN", "starting_structure": "a measured one from the Crystallography Open Database"}, "values": {"host_band_gap_eV": 2.96, "stable_charges": [2, 1, 0], "transition_levels": [{"charges": "+2/+1", "above_valence_band_eV": 0.34, "below_conduction_band_eV": 2.62}, {"charges": "+1/0", "above_valence_band_eV": 1.32, "below_conduction_band_eV": 1.64}]}, "ground_state": {"method": "r²SCAN", "program": "our DFT code", "energy_above_hull_meV_per_atom": 0, "magnetic_order": "none"}, "notes_on_the_results": {"notes": ["VASP then ran HSE06 on four of the defect's structures and on the perfect cell, with the atoms held. Those are the states that were stable in r²SCAN or might become so, and the hybrid hasn't tested any other charge. The valence-band top is the perfect cell's highest level, moved by r²SCAN's step from its k-point to the true top, and the gap of 3.0 eV is HSE06's by our DFT code. These values leave out spin–orbit coupling, which narrows the ground state's gap by 0.09 eV.", "As the Fermi level rises through the gap, the defect's charge goes from +2 to +1, then 0. (+2/+1) lies 0.34 eV above the valence-band top and 2.62 eV below the conduction-band bottom. (+1/0) lies 1.32 eV above the valence-band top and 1.64 eV below the conduction-band bottom. No negative state was found to be stable in the gap (though the crossing (0/−1) lies only 0.07 eV inside the conduction band).", "Counting from the valence-band top, the study from r²SCAN's energies, in the same gap, has (+2/+1) at 0.27 eV; (+1/0) at 1.37 eV.", "At a charge of 0, it has 1 O at 1.23 Å and 3 Na at 2.47 to 2.54 Å, where O had 1 Hg at 1.98 Å and 5 Na at 2.32 to 2.43 Å (of which 2 Na are now 2.80 to 2.87 Å away and 1 Hg is now 2.22 Å away), and one O atom has moved 2.3 Å towards the defect's site. At a charge of +1, with one unpaired electron and 81% of the atoms' spin on two O, one C and one Hg, it has 1 O at 1.22 Å, 1 Hg at 2.14 Å and 1 Na at 2.60 Å, where O had 1 Hg at 1.98 Å and 5 Na at 2.32 to 2.43 Å (of which 4 Na are now 2.58 to 2.88 Å away), and one O atom has moved 2.3 Å towards the defect's site. At a charge of +2, it has 1 O at 1.25 Å, 1 Hg at 2.11 Å and 1 Na at 2.62 Å, where O had 1 Hg at 1.98 Å and 5 Na at 2.32 to 2.43 Å (of which 4 Na are now 2.66 to 2.95 Å away), and lies 0.5 Å off the site, and one O atom has moved 1.7 Å towards the defect's site.", "At a charge of +1, HSE06 leaves a force of 2.0 eV/Å, net of any in the perfect cell, on an atom, so that state might gain up to some tenths of an eV by relaxing.", "In the study in r²SCAN, the last hole at a charge of +2 is bound hardly more deeply, if at all, than one that traps itself in the perfect crystal, which gains perhaps 0.25 eV with its self-interaction avoided. So it may belong or pass to the host, and that charge may not be stable. HSE06 often makes so wide a gap too narrow, by a few tenths of an eV or, in the widest, by over 2 eV, so levels may lie further from one edge or both than is given, and one just inside the true gap may be missed.", "The remaining notes are on the crystal's structure and ground state.", "Learned potentials relaxed some other structures of this formula and put them higher, and DFT didn't calculate them, so one may still be lower."], "on_the_method": {"known_error": "Only two deep acceptors' levels were checked, which were 0.06 and 0.13 eV deeper than measured."}}, "run_times": {"this_property": ["Our DFT code, r²SCAN single point (5 atoms, 147 k-points): 3 s on 4 vCPUs (AMD EPYC).", "Our DFT code, HSE06 single point with band energies, 2 runs (5 atoms, 147 k-points): 14 s (bands at 1 k-point) and 19 s (bands at 2 k-points) on 16 vCPUs (AMD EPYC).", "Our DFT code, r²SCAN single point with band energies (5 atoms, 243 k-points, bands at 4 k-points): 5 s on 4 vCPUs (AMD EPYC).", "Our DFT code, r²SCAN DFPT Γ-point phonons, permittivity and Born charges with their ground state (5 atoms, 243 k-points, further k-points of its own for the field's response): 24 s on 4 vCPUs (AMD EPYC).", "pydefect, finite-size charge corrections, 21 runs: 2 to 3 s each on 4 vCPUs (AMD EPYC), summing to 54 s.", "Its runs, timed or not, include those on the perfect crystal, and the semilocal search for the defect's structures."]}}